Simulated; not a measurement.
{"material": "amorphous Al₀.₉La₀.₁O₁.₅ on GaN", "family": "amorphous insulators on GaN and silicon carbide", "design": {"channel": "GaN", "host": "Al", "guest": "La", "share": 0.1, "nitrogen": 0}, "what": "one periodic stack of amorphous Al₀.₉La₀.₁O₁.₅ and GaN(0001), with two interfaces", "formula": "Al45Ga120La5H18N120O84", "method": "Quenched from the melt with the learned potential PET-MAD, and partly relaxed in r²SCAN with the channel's inner planes held. The barriers use this stack's line-up, HSE06 edges for the channel, and dielectric-dependent PBE0 edges for the vibrating glass. The channel is two mirrored halves, whose backs are capped with hydrogen and face each other across a gap.", "check_against_measurements": {"summary": "Barriers for holes were compared with 18 photoemission values from three groups, mostly of simple oxides on GaN. A change of insulator within one group's values was 0.63 eV off, against 1.03 eV for predicting no change, but among the metal oxides alone it was hardly better than predicting no change. Barriers for electrons failed the same check (1.6 eV off, no better than no change), and oxynitrides, the interface's own dipole and the other properties are unchecked.", "properties": {"barrier for holes": {"bar": "missed, with an error in a change of 0.63 eV, where 0.5 was allowed and predicting no change gives 1.03", "least_change_taken_as_resolved": "0.65 eV"}}, "failed": {"barrier for electrons": "an error in a change of 1.63 eV, against a bar of 0.50 and 1.60 for predicting no change"}}, "known_limit": "Against 12 measured cases on GaN and SiC, ten of this method's conduction edges were within about 0.8 eV, as often high as low. MgO's was about 3 eV too low, and that of an oxide of Al and Ti 1.5 eV too high. So a change in the barrier for electrons between insulators was no better than predicting none.", "caveats": ["By our own rule, a cell is partly crystallised if its cations' strongest Bragg peak is over half a perfect crystal's. Glassy ones have 0.15 to 0.4 of it, and some lie between.", "The hybrid's gaps of these glasses can miss those of real films by about 2 eV either way. Silica's is 9.9 eV against a measured 8.9 (Afanas'ev and Stesmans, 2000), and MgO's barriers on GaN are 2.3 eV for holes and 0.1 for electrons, against a measured 1.2 and 2.8 (Supardan and colleagues, 2019)."], "against_photoemission": "This very pair wasn't compared. In the check's Al₂O₃ on GaN, the insulator's conduction edge over the channel's valence edge is 0.13 eV above the median of 3 series of measurements (whose values span 0.8 eV), and the barrier for holes is within 0.1 eV of the median of 2 series of measurements (whose values span 0.8 eV). This design may miss by another amount.", "quench_ps": 13.8, "partly_crystallised": false, "strongest_bragg_peak_of_the_cations": 0.178, "barriers_ev": {"electrons": 2.99, "holes": 0.918}, "r2scan_gap_at_one_k_point_ev": 1.282, "largest_force_left_ev_angstrom": 0.09, "structure_from_learned_potential": {"lattice_angstrom": [[9.567, 5.524, 0.0], [-9.567, 5.524, 0.0], [0.0, 0.0, 46.125]], "sites_fractional": [["Ga", 0.0008, 0.5048, 0.6071], ["Ga", 0.1681, 0.8415, 0.6091], ["Ga", 0.0013, 0.0058, 0.6084], ["Ga", 0.1666, 0.3343, 0.6076], ["Ga", 0.3284, 0.6651, 0.6047], ["Ga", 0.34, 0.172, 0.6085], ["Ga", 0.5044, 0.5065, 0.6068], ["Ga", 0.6616, 0.8348, 0.6078], ["Ga", 0.4948, 0.9968, 0.6085], ["Ga", 0.6678, 0.3388, 0.6051], ["Ga", 0.8331, 0.6759, 0.6106], ["Ga", 0.8283, 0.1691, 0.6107], ["N", 0.1634, 0.6728, 0.594], ["N", 0.3331, 0.0028, 0.5941], ["N", 0.17, 0.1699, 0.5949], ["N", 0.3333, 0.4987, 0.5937], ["N", 0.4965, 0.8334, 0.5929], ["N", 0.5021, 0.3396, 0.5928], ["N", 0.6697, 0.6732, 0.5938], ["N", 0.8319, 0.0047, 0.5962], ["N", 0.6625, 0.1657, 0.5949], ["N", 0.8368, 0.51, 0.5945], ["N", 0.0008, 0.8389, 0.595], ["N", 0.9973, 0.3337, 0.5948], ["Ga", 0.1657, 0.6679, 0.5516], ["Ga", 0.3333, 0.0002, 0.5521], ["Ga", 0.1675, 0.1669, 0.5522], ["Ga", 0.3335, 0.4991, 0.5514], ["Ga", 0.5001, 0.8338, 0.5513], ["Ga", 0.4997, 0.3339, 0.5512], ["Ga", 0.6678, 0.6676, 0.5519], ["Ga", 0.8333, 0.0008, 0.5527], ["Ga", 0.6661, 0.1656, 0.5522], ["Ga", 0.8342, 0.5025, 0.552], ["Ga", 0.0, 0.8335, 0.5525], ["Ga", 0.9991, 0.3327, 0.5522], ["N", 0.0, 0.5, 0.5381], ["N", 0.1667, 0.8333, 0.5381], ["N", 0.0, 0.0, 0.5381], ["N", 0.1667, 0.3333, 0.5381], ["N", 0.3333, 0.6667, 0.5381], ["N", 0.3333, 0.1667, 0.5381], ["N", 0.5, 0.5, 0.5381], ["N", 0.6667, 0.8333, 0.5381], ["N", 0.5, 0.0, 0.5381], ["N", 0.6667, 0.3333, 0.5381], ["N", 0.8333, 0.6667, 0.5381], ["N", 0.8333, 0.1667, 0.5381], ["Ga", 0.0, 0.5, 0.4957], ["Ga", 0.1667, 0.8333, 0.4957], ["Ga", 0.0, 0.0, 0.4957], ["Ga", 0.1667, 0.3333, 0.4957], ["Ga", 0.3333, 0.6667, 0.4957], ["Ga", 0.3333, 0.1667, 0.4957], ["Ga", 0.5, 0.5, 0.4957], ["Ga", 0.6667, 0.8333, 0.4957], ["Ga", 0.5, 0.0, 0.4957], ["Ga", 0.6667, 0.3333, 0.4957], ["Ga", 0.8333, 0.6667, 0.4957], ["Ga", 0.8333, 0.1667, 0.4957], ["N", 0.1667, 0.6667, 0.4818], ["N", 0.3333, 1.0, 0.4818], ["N", 0.1667, 0.1667, 0.4818], ["N", 0.3333, 0.5, 0.4818], ["N", 0.5, 0.8333, 0.4818], ["N", 0.5, 0.3333, 0.4818], ["N", 0.6667, 0.6667, 0.4818], ["N", 0.8333, 1.0, 0.4818], ["N", 0.6667, 0.1667, 0.4818], ["N", 0.8333, 0.5, 0.4818], ["N", 0.0, 0.8333, 0.4818], ["N", 1.0, 0.3333, 0.4818], ["Ga", 0.1667, 0.6667, 0.4394], ["Ga", 0.3333, 1.0, 0.4394], ["Ga", 0.1667, 0.1667, 0.4394], ["Ga", 0.3333, 0.5, 0.4394], ["Ga", 0.5, 0.8333, 0.4394], ["Ga", 0.5, 0.3333, 0.4394], ["Ga", 0.6667, 0.6667, 0.4394], ["Ga", 0.8333, 1.0, 0.4394], ["Ga", 0.6667, 0.1667, 0.4394], ["Ga", 0.8333, 0.5, 0.4394], ["Ga", 0.0, 0.8333, 0.4394], ["Ga", 1.0, 0.3333, 0.4394], ["N", 0.0, 0.5, 0.4255], ["N", 0.1667, 0.8333, 0.4255], ["N", 0.0, 0.0, 0.4255], ["N", 0.1667, 0.3333, 0.4255], ["N", 0.3333, 0.6667, 0.4255], ["N", 0.3333, 0.1667, 0.4255], ["N", 0.5, 0.5, 0.4255], ["N", 0.6667, 0.8333, 0.4255], ["N", 0.5, 0.0, 0.4255], ["N", 0.6667, 0.3333, 0.4255], ["N", 0.8333, 0.6667, 0.4255], ["N", 0.8333, 0.1667, 0.4255], ["Ga", 0.0, 0.5, 0.3831], ["Ga", 0.1667, 0.8333, 0.3831], ["Ga", 0.0, 0.0, 0.3831], ["Ga", 0.1667, 0.3333, 0.3831], ["Ga", 0.3333, 0.6667, 0.3831], ["Ga", 0.3333, 0.1667, 0.3831], ["Ga", 0.5, 0.5, 0.3831], ["Ga", 0.6667, 0.8333, 0.3831], ["Ga", 0.5, 0.0, 0.3831], ["Ga", 0.6667, 0.3333, 0.3831], ["Ga", 0.8333, 0.6667, 0.3831], ["Ga", 0.8333, 0.1667, 0.3831], ["N", 0.1667, 0.6667, 0.3692], ["N", 0.3333, 1.0, 0.3692], ["N", 0.1667, 0.1667, 0.3692], ["N", 0.3333, 0.5, 0.3692], ["N", 0.5, 0.8333, 0.3692], ["N", 0.5, 0.3333, 0.3692], ["N", 0.6667, 0.6667, 0.3692], ["N", 0.8333, 1.0, 0.3692], ["N", 0.6667, 0.1667, 0.3692], ["N", 0.8333, 0.5, 0.3692], ["N", 0.0, 0.8333, 0.3692], ["N", 1.0, 0.3333, 0.3692], ["H", 0.3333, 1.0, 0.3471], ["H", 0.1667, 0.1667, 0.3471], ["H", 0.3333, 0.5, 0.3471], ["H", 0.5, 0.8333, 0.3471], ["H", 0.6667, 0.6667, 0.3471], ["H", 0.6667, 0.1667, 0.3471], ["H", 0.8333, 0.5, 0.3471], ["H", 0.0, 0.8333, 0.3471], ["H", 1.0, 0.3333, 0.3471], ["Ga", 0.0037, 0.4991, 0.0007], ["Ga", 0.1705, 0.8319, 0.0012], ["Ga", 0.0093, 0.0045, 0.0034], ["Ga", 0.1687, 0.3327, 0.997], ["Ga", 0.3265, 0.6592, 0.0019], ["Ga", 0.3456, 0.1699, 0.9991], ["Ga", 0.498, 0.5009, 0.9977], ["Ga", 0.6712, 0.8331, 0.002], ["Ga", 0.4976, 0.9951, 0.0015], ["Ga", 0.6688, 0.3303, 0.9995], ["Ga", 0.8336, 0.6659, 0.0082], ["Ga", 0.8357, 0.1577, 0.9977], ["N", 0.1633, 0.6648, 0.0159], ["N", 0.3338, 0.0001, 0.0152], ["N", 0.178, 0.1729, 0.0133], ["N", 0.3321, 0.4965, 0.014], ["N", 0.4996, 0.8278, 0.0135], ["N", 0.5083, 0.3405, 0.0135], ["N", 0.6653, 0.6631, 0.0147], ["N", 0.8376, 0.9972, 0.0154], ["N", 0.6695, 0.1623, 0.013], ["N", 0.8349, 0.498, 0.0135], ["N", 0.0025, 0.8316, 0.0149], ["N", 0.9993, 0.3282, 0.0127], ["Ga", 0.1662, 0.6664, 0.0573], ["Ga", 0.3335, 0.0008, 0.0568], ["Ga", 0.17, 0.1697, 0.056], ["Ga", 0.3328, 0.4987, 0.0561], ["Ga", 0.4996, 0.8326, 0.0564], ["Ga", 0.501, 0.3347, 0.0558], ["Ga", 0.664, 0.6654, 0.0573], ["Ga", 0.8337, 0.0006, 0.057], ["Ga", 0.6677, 0.166, 0.0558], ["Ga", 0.8334, 0.4974, 0.0571], ["Ga", 0.0021, 0.8346, 0.0577], ["Ga", 0.0003, 0.3317, 0.0554], ["N", 0.0, 0.5, 0.0702], ["N", 0.1667, 0.8333, 0.0702], ["N", 0.0, 0.0, 0.0702], ["N", 0.1667, 0.3333, 0.0702], ["N", 0.3333, 0.6667, 0.0702], ["N", 0.3333, 0.1667, 0.0702], ["N", 0.5, 0.5, 0.0702], ["N", 0.6667, 0.8333, 0.0702], ["N", 0.5, 0.0, 0.0702], ["N", 0.6667, 0.3333, 0.0702], ["N", 0.8333, 0.6667, 0.0702], ["N", 0.8333, 0.1667, 0.0702], ["Ga", 0.0, 0.5, 0.1126], ["Ga", 0.1667, 0.8333, 0.1126], ["Ga", 0.0, 0.0, 0.1126], ["Ga", 0.1667, 0.3333, 0.1126], ["Ga", 0.3333, 0.6667, 0.1126], ["Ga", 0.3333, 0.1667, 0.1126], ["Ga", 0.5, 0.5, 0.1126], ["Ga", 0.6667, 0.8333, 0.1126], ["Ga", 0.5, 0.0, 0.1126], ["Ga", 0.6667, 0.3333, 0.1126], ["Ga", 0.8333, 0.6667, 0.1126], ["Ga", 0.8333, 0.1667, 0.1126], ["N", 0.1667, 0.6667, 0.1265], ["N", 0.3333, 1.0, 0.1265], ["N", 0.1667, 0.1667, 0.1265], ["N", 0.3333, 0.5, 0.1265], ["N", 0.5, 0.8333, 0.1265], ["N", 0.5, 0.3333, 0.1265], ["N", 0.6667, 0.6667, 0.1265], ["N", 0.8333, 1.0, 0.1265], ["N", 0.6667, 0.1667, 0.1265], ["N", 0.8333, 0.5, 0.1265], ["N", 0.0, 0.8333, 0.1265], ["N", 1.0, 0.3333, 0.1265], ["Ga", 0.1667, 0.6667, 0.1689], ["Ga", 0.3333, 1.0, 0.1689], ["Ga", 0.1667, 0.1667, 0.1689], ["Ga", 0.3333, 0.5, 0.1689], ["Ga", 0.5, 0.8333, 0.1689], ["Ga", 0.5, 0.3333, 0.1689], ["Ga", 0.6667, 0.6667, 0.1689], ["Ga", 0.8333, 1.0, 0.1689], ["Ga", 0.6667, 0.1667, 0.1689], ["Ga", 0.8333, 0.5, 0.1689], ["Ga", 0.0, 0.8333, 0.1689], ["Ga", 1.0, 0.3333, 0.1689], ["N", 0.0, 0.5, 0.1828], ["N", 0.1667, 0.8333, 0.1828], ["N", 0.0, 0.0, 0.1828], ["N", 0.1667, 0.3333, 0.1828], ["N", 0.3333, 0.6667, 0.1828], ["N", 0.3333, 0.1667, 0.1828], ["N", 0.5, 0.5, 0.1828], ["N", 0.6667, 0.8333, 0.1828], ["N", 0.5, 0.0, 0.1828], ["N", 0.6667, 0.3333, 0.1828], ["N", 0.8333, 0.6667, 0.1828], ["N", 0.8333, 0.1667, 0.1828], ["Ga", 0.0, 0.5, 0.2252], ["Ga", 0.1667, 0.8333, 0.2252], ["Ga", 0.0, 0.0, 0.2252], ["Ga", 0.1667, 0.3333, 0.2252], ["Ga", 0.3333, 0.6667, 0.2252], ["Ga", 0.3333, 0.1667, 0.2252], ["Ga", 0.5, 0.5, 0.2252], ["Ga", 0.6667, 0.8333, 0.2252], ["Ga", 0.5, 0.0, 0.2252], ["Ga", 0.6667, 0.3333, 0.2252], ["Ga", 0.8333, 0.6667, 0.2252], ["Ga", 0.8333, 0.1667, 0.2252], ["N", 0.1667, 0.6667, 0.2391], ["N", 0.3333, 1.0, 0.2391], ["N", 0.1667, 0.1667, 0.2391], ["N", 0.3333, 0.5, 0.2391], ["N", 0.5, 0.8333, 0.2391], ["N", 0.5, 0.3333, 0.2391], ["N", 0.6667, 0.6667, 0.2391], ["N", 0.8333, 1.0, 0.2391], ["N", 0.6667, 0.1667, 0.2391], ["N", 0.8333, 0.5, 0.2391], ["N", 0.0, 0.8333, 0.2391], ["N", 1.0, 0.3333, 0.2391], ["H", 0.3333, 1.0, 0.2612], ["H", 0.1667, 0.1667, 0.2612], ["H", 0.3333, 0.5, 0.2612], ["H", 0.5, 0.8333, 0.2612], ["H", 0.6667, 0.6667, 0.2612], ["H", 0.6667, 0.1667, 0.2612], ["H", 0.8333, 0.5, 0.2612], ["H", 0.0, 0.8333, 0.2612], ["H", 1.0, 0.3333, 0.2612], ["O", 0.157, 0.4956, 0.6999], ["Al", 0.8268, 0.9946, 0.8742], ["Al", 0.7967, 0.1468, 0.6906], ["O", 0.5466, 0.3597, 0.696], ["O", 0.6926, 0.3124, 0.9598], ["O", 0.1428, 0.0383, 0.8142], ["O", 0.1746, 0.6892, 0.7471], ["O", 0.9866, 0.541, 0.7915], ["O", 0.1499, 0.3311, 0.6487], ["O", 0.2016, 0.5326, 0.9063], ["O", 0.3172, 0.7912, 0.6884], ["O", 0.6536, 0.1226, 0.9234], ["O", 0.2399, 0.2363, 0.871], ["O", 0.8564, 0.5409, 0.7378], ["O", 0.2601, 0.7189, 0.8548], ["O", 0.692, 0.3007, 0.8691], ["Al", 0.3356, 0.7053, 0.8928], ["O", 0.9256, 0.3212, 0.9171], ["O", 0.8553, 0.0042, 0.9125], ["Al", 0.526, 0.0375, 0.7275], ["Al", 0.1535, 0.4926, 0.943], ["O", 0.3902, 0.1908, 0.6464], ["O", 0.5878, 0.1437, 0.8146], ["Al", 0.6842, 0.7977, 0.8224], ["O", 0.1788, 0.3569, 0.9572], ["Al", 0.4981, 0.9751, 0.8293], ["Al", 0.528, 0.3499, 0.6598], ["O", 0.0954, 0.3618, 0.7838], ["O", 0.7669, 0.6213, 0.8738], ["O", 0.5991, 0.6565, 0.7567], ["O", 0.9636, 0.173, 0.6945], ["Al", 0.2565, 0.4639, 0.7988], ["O", 0.8809, 0.304, 0.8227], ["Al", 0.442, 0.7739, 0.6636], ["O", 0.4394, 0.9422, 0.7587], ["O", 0.4046, 0.0528, 0.7004], ["Al", 0.9406, 0.5756, 0.8253], ["Al", 0.94, 0.36, 0.7868], ["O", 0.4572, 0.6853, 0.8704], ["O", 0.3014, 0.1368, 0.7425], ["Al", 0.4902, 0.4745, 0.761], ["O", 0.4635, 0.6538, 0.6849], ["O", 0.2728, 0.6519, 0.9637], ["O", 0.4899, 0.5314, 0.9589], ["Al", 0.6027, 0.6473, 0.8736], ["O", 0.8454, 0.1044, 0.9601], ["Al", 0.0034, 0.6408, 0.759], ["O", 0.9972, 0.4823, 0.6483], ["Al", 0.7665, 0.3567, 0.7331], ["O", 0.8406, 0.7258, 0.6499], ["La", 0.1411, 0.3008, 0.736], ["O", 0.9861, 0.0856, 0.8575], ["Al", 0.0024, 0.8761, 0.8021], ["O", 0.4076, 0.1984, 0.9613], ["O", 0.2943, 0.6327, 0.6437], ["O", 0.4684, 0.1593, 0.9074], ["O", 0.0363, 0.8822, 0.7022], ["Al", 0.0866, 0.1741, 0.6706], ["O", 0.5471, 0.8453, 0.8223], ["Al", 0.1417, 0.0391, 0.7218], ["O", 0.6136, 0.8043, 0.6463], ["O", 0.7286, 0.8307, 0.8598], ["Al", 0.6141, 0.1346, 0.8866], ["O", 0.3204, 0.6486, 0.7973], ["Al", 0.0976, 0.9156, 0.9417], ["Al", 0.531, 0.1533, 0.9438], ["O", 0.4659, 0.9822, 0.962], ["O", 0.8174, 0.5105, 0.9153], ["O", 0.6549, 0.6862, 0.9124], ["Al", 0.7971, 0.4808, 0.8757], ["La", 0.8317, 0.8128, 0.7417], ["O", 0.587, 0.6109, 0.8286], ["Al", 0.372, 0.3824, 0.8533], ["O", 0.1798, 0.8389, 0.9613], ["O", 0.2052, 0.9631, 0.8638], ["O", 0.2052, 0.1777, 0.6958], ["O", 0.009, 0.7971, 0.7694], ["Al", 0.3277, 0.941, 0.6707], ["O", 0.8045, 0.1898, 0.6505], ["Al", 0.8, 0.6638, 0.911], ["La", 0.0278, 0.3453, 0.867], ["Al", 0.6277, 0.6731, 0.6674], ["O", 0.7716, 0.1192, 0.8771], ["O", 0.4765, 0.4635, 0.8836], ["O", 0.2061, 0.037, 0.9172], ["Al", 0.3814, 0.6792, 0.8356], ["O", 0.3315, 0.9163, 0.8135], ["La", 0.3368, 0.2956, 0.9214], ["Al", 0.8618, 0.9394, 0.9463], ["O", 0.3409, 0.3893, 0.7826], ["Al", 0.7194, 0.2869, 0.8313], ["O", 0.5819, 0.2178, 0.7381], ["O", 0.9993, 0.4895, 0.9603], ["Al", 0.5544, 0.6929, 0.9402], ["O", 0.9603, 0.5204, 0.8604], ["O", 0.7529, 0.466, 0.826], ["O", 0.4523, 0.9349, 0.6466], ["Al", 0.8175, 0.1383, 0.9229], ["O", 0.3949, 0.6906, 0.7371], ["O", 0.1636, 0.8711, 0.6501], ["Al", 0.252, 0.6623, 0.7152], ["O", 0.0234, 0.0546, 0.7446], ["O", 0.2797, 0.4687, 0.8374], ["O", 0.0179, 0.0187, 0.6491], ["Al", 0.4395, 0.2172, 0.7163], ["Al", 0.5083, 0.6329, 0.7208], ["O", 0.2905, 0.8358, 0.909], ["O", 0.5424, 0.5099, 0.6464], ["Al", 0.341, 0.8199, 0.9448], ["Al", 0.2041, 0.8348, 0.8403], ["O", 0.6883, 0.7003, 0.7031], ["Al", 0.3185, 0.9988, 0.8939], ["O", 0.4013, 0.4469, 0.728], ["O", 0.6967, 0.8199, 0.9626], ["O", 0.5848, 0.409, 0.7788], ["Al", 0.5982, 0.4661, 0.8144], ["O", 0.6886, 0.3678, 0.6451], ["O", 0.4747, 0.0012, 0.8669], ["O", 0.6529, 0.0194, 0.7086], ["O", 0.4549, 0.7624, 0.9262], ["O", 0.4548, 0.3207, 0.8303], ["Al", 0.8494, 0.4025, 0.938], ["Al", 0.8266, 0.3585, 0.6611], ["Al", 0.1388, 0.0772, 0.8517], ["La", 0.3884, 0.1444, 0.7891], ["O", 0.8044, 0.3139, 0.6973], ["O", 0.8546, 0.2955, 0.755], ["O", 0.0282, 0.7586, 0.827], ["O", 0.92, 0.8029, 0.9317], ["Al", 0.0038, 0.8599, 0.665], ["Al", 0.3458, 0.7628, 0.7665], ["O", 0.0275, 0.0021, 0.964], ["Al", 0.1561, 0.4884, 0.6624], ["O", 0.8309, 0.8506, 0.8007]]}, "structure_after_r2scan": {"lattice_angstrom": [[9.567, 5.524, 0.0], [-9.567, 5.524, 0.0], [0.0, 0.0, 46.125]], "sites_fractional": [["Ga", 0.9989, 0.5017, 0.6073], ["Ga", 0.1663, 0.8385, 0.609], ["Ga", 0.9998, 0.0028, 0.6084], ["Ga", 0.1651, 0.3312, 0.6076], ["Ga", 0.3272, 0.6625, 0.6049], ["Ga", 0.3387, 0.1696, 0.6082], ["Ga", 0.5034, 0.5035, 0.6068], ["Ga", 0.66, 0.8321, 0.6079], ["Ga", 0.4926, 0.9935, 0.6089], ["Ga", 0.6667, 0.3358, 0.605], ["Ga", 0.8312, 0.6731, 0.6103], ["Ga", 0.8271, 0.1668, 0.6108], ["N", 0.1619, 0.6699, 0.594], ["N", 0.3315, 0.0001, 0.594], ["N", 0.1682, 0.1671, 0.5947], ["N", 0.3322, 0.4961, 0.5937], ["N", 0.4949, 0.8308, 0.5929], ["N", 0.5018, 0.3375, 0.5926], ["N", 0.6682, 0.6708, 0.5936], ["N", 0.8306, 0.0023, 0.5962], ["N", 0.661, 0.1627, 0.5949], ["N", 0.8356, 0.5076, 0.5944], ["N", 0.9994, 0.8364, 0.5948], ["N", 0.9962, 0.3315, 0.5947], ["Ga", 0.1655, 0.6677, 0.5518], ["Ga", 0.3332, 0.9998, 0.5522], ["Ga", 0.1673, 0.1667, 0.5523], ["Ga", 0.3335, 0.4989, 0.5516], ["Ga", 0.4999, 0.8337, 0.5515], ["Ga", 0.4998, 0.3337, 0.5513], ["Ga", 0.6676, 0.6674, 0.5519], ["Ga", 0.833, 0.0007, 0.5529], ["Ga", 0.6657, 0.1651, 0.5524], ["Ga", 0.8343, 0.5024, 0.5521], ["Ga", 0.9999, 0.8333, 0.5526], ["Ga", 0.999, 0.3325, 0.5523], ["N", 0.0, 0.5, 0.5381], ["N", 0.1667, 0.8333, 0.5381], ["N", 0.0, 0.0, 0.5381], ["N", 0.1667, 0.3333, 0.5381], ["N", 0.3333, 0.6667, 0.5381], ["N", 0.3333, 0.1667, 0.5381], ["N", 0.5, 0.5, 0.5381], ["N", 0.6667, 0.8333, 0.5381], ["N", 0.5, 0.0, 0.5381], ["N", 0.6667, 0.3333, 0.5381], ["N", 0.8333, 0.6667, 0.5381], ["N", 0.8333, 0.1667, 0.5381], ["Ga", 0.0, 0.5, 0.4957], ["Ga", 0.1667, 0.8333, 0.4957], ["Ga", 0.0, 0.0, 0.4957], ["Ga", 0.1667, 0.3333, 0.4957], ["Ga", 0.3333, 0.6667, 0.4957], ["Ga", 0.3333, 0.1667, 0.4957], ["Ga", 0.5, 0.5, 0.4957], ["Ga", 0.6667, 0.8333, 0.4957], ["Ga", 0.5, 0.0, 0.4957], ["Ga", 0.6667, 0.3333, 0.4957], ["Ga", 0.8333, 0.6667, 0.4957], ["Ga", 0.8333, 0.1667, 0.4957], ["N", 0.1667, 0.6667, 0.4818], ["N", 0.3333, 1.0, 0.4818], ["N", 0.1667, 0.1667, 0.4818], ["N", 0.3333, 0.5, 0.4818], ["N", 0.5, 0.8333, 0.4818], ["N", 0.5, 0.3333, 0.4818], ["N", 0.6667, 0.6667, 0.4818], ["N", 0.8333, 1.0, 0.4818], ["N", 0.6667, 0.1667, 0.4818], ["N", 0.8333, 0.5, 0.4818], ["N", 0.0, 0.8333, 0.4818], ["N", 1.0, 0.3333, 0.4818], ["Ga", 0.1667, 0.6667, 0.4394], ["Ga", 0.3333, 1.0, 0.4394], ["Ga", 0.1667, 0.1667, 0.4394], ["Ga", 0.3333, 0.5, 0.4394], ["Ga", 0.5, 0.8333, 0.4394], ["Ga", 0.5, 0.3333, 0.4394], ["Ga", 0.6667, 0.6667, 0.4394], ["Ga", 0.8333, 1.0, 0.4394], ["Ga", 0.6667, 0.1667, 0.4394], ["Ga", 0.8333, 0.5, 0.4394], ["Ga", 0.0, 0.8333, 0.4394], ["Ga", 1.0, 0.3333, 0.4394], ["N", 0.0, 0.5, 0.4255], ["N", 0.1667, 0.8333, 0.4255], ["N", 0.0, 0.0, 0.4255], ["N", 0.1667, 0.3333, 0.4255], ["N", 0.3333, 0.6667, 0.4255], ["N", 0.3333, 0.1667, 0.4255], ["N", 0.5, 0.5, 0.4255], ["N", 0.6667, 0.8333, 0.4255], ["N", 0.5, 0.0, 0.4255], ["N", 0.6667, 0.3333, 0.4255], ["N", 0.8333, 0.6667, 0.4255], ["N", 0.8333, 0.1667, 0.4255], ["Ga", 0.0, 0.5, 0.3831], ["Ga", 0.1667, 0.8333, 0.3831], ["Ga", 0.0, 0.0, 0.3831], ["Ga", 0.1667, 0.3333, 0.3831], ["Ga", 0.3333, 0.6667, 0.3831], ["Ga", 0.3333, 0.1667, 0.3831], ["Ga", 0.5, 0.5, 0.3831], ["Ga", 0.6667, 0.8333, 0.3831], ["Ga", 0.5, 0.0, 0.3831], ["Ga", 0.6667, 0.3333, 0.3831], ["Ga", 0.8333, 0.6667, 0.3831], ["Ga", 0.8333, 0.1667, 0.3831], ["N", 0.1667, 0.6667, 0.3692], ["N", 0.3333, 1.0, 0.3692], ["N", 0.1667, 0.1667, 0.3692], ["N", 0.3333, 0.5, 0.3692], ["N", 0.5, 0.8333, 0.3692], ["N", 0.5, 0.3333, 0.3692], ["N", 0.6667, 0.6667, 0.3692], ["N", 0.8333, 1.0, 0.3692], ["N", 0.6667, 0.1667, 0.3692], ["N", 0.8333, 0.5, 0.3692], ["N", 0.0, 0.8333, 0.3692], ["N", 1.0, 0.3333, 0.3692], ["H", 0.3333, 1.0, 0.3471], ["H", 0.1667, 0.1667, 0.3471], ["H", 0.3333, 0.5, 0.3471], ["H", 0.5, 0.8333, 0.3471], ["H", 0.6667, 0.6667, 0.3471], ["H", 0.6667, 0.1667, 0.3471], ["H", 0.8333, 0.5, 0.3471], ["H", 0.0, 0.8333, 0.3471], ["H", 1.0, 0.3333, 0.3471], ["Ga", 0.0033, 0.4999, 0.0004], ["Ga", 0.17, 0.8325, 0.0008], ["Ga", 0.009, 0.0053, 0.0031], ["Ga", 0.1686, 0.3339, 0.9967], ["Ga", 0.326, 0.6596, 0.0014], ["Ga", 0.345, 0.1705, 0.9989], ["Ga", 0.4978, 0.5016, 0.9975], ["Ga", 0.6709, 0.8337, 0.0016], ["Ga", 0.497, 0.9955, 0.0011], ["Ga", 0.668, 0.3307, 0.9995], ["Ga", 0.8338, 0.6671, 0.0076], ["Ga", 0.8354, 0.1582, 0.9974], ["N", 0.1633, 0.6656, 0.0158], ["N", 0.3336, 0.0007, 0.0151], ["N", 0.1776, 0.1736, 0.0132], ["N", 0.332, 0.4974, 0.014], ["N", 0.4992, 0.8283, 0.0134], ["N", 0.5079, 0.3411, 0.0136], ["N", 0.6655, 0.664, 0.0147], ["N", 0.8375, 0.9979, 0.0153], ["N", 0.6688, 0.1625, 0.013], ["N", 0.8348, 0.4989, 0.0135], ["N", 0.0028, 0.8328, 0.0149], ["N", 0.9991, 0.329, 0.0126], ["Ga", 0.1662, 0.6666, 0.057], ["Ga", 0.3335, 0.001, 0.0566], ["Ga", 0.1701, 0.17, 0.0557], ["Ga", 0.3327, 0.4988, 0.0558], ["Ga", 0.4993, 0.8326, 0.0562], ["Ga", 0.501, 0.3349, 0.0556], ["Ga", 0.664, 0.6655, 0.0571], ["Ga", 0.8337, 0.0006, 0.0568], ["Ga", 0.6676, 0.1658, 0.0556], ["Ga", 0.8334, 0.4977, 0.0568], ["Ga", 0.0022, 0.8347, 0.0575], ["Ga", 0.0002, 0.3316, 0.0552], ["N", 0.0, 0.5, 0.0702], ["N", 0.1667, 0.8333, 0.0702], ["N", 0.0, 0.0, 0.0702], ["N", 0.1667, 0.3333, 0.0702], ["N", 0.3333, 0.6667, 0.0702], ["N", 0.3333, 0.1667, 0.0702], ["N", 0.5, 0.5, 0.0702], ["N", 0.6667, 0.8333, 0.0702], ["N", 0.5, 0.0, 0.0702], ["N", 0.6667, 0.3333, 0.0702], ["N", 0.8333, 0.6667, 0.0702], ["N", 0.8333, 0.1667, 0.0702], ["Ga", 0.0, 0.5, 0.1126], ["Ga", 0.1667, 0.8333, 0.1126], ["Ga", 0.0, 0.0, 0.1126], ["Ga", 0.1667, 0.3333, 0.1126], ["Ga", 0.3333, 0.6667, 0.1126], ["Ga", 0.3333, 0.1667, 0.1126], ["Ga", 0.5, 0.5, 0.1126], ["Ga", 0.6667, 0.8333, 0.1126], ["Ga", 0.5, 0.0, 0.1126], ["Ga", 0.6667, 0.3333, 0.1126], ["Ga", 0.8333, 0.6667, 0.1126], ["Ga", 0.8333, 0.1667, 0.1126], ["N", 0.1667, 0.6667, 0.1265], ["N", 0.3333, 1.0, 0.1265], ["N", 0.1667, 0.1667, 0.1265], ["N", 0.3333, 0.5, 0.1265], ["N", 0.5, 0.8333, 0.1265], ["N", 0.5, 0.3333, 0.1265], ["N", 0.6667, 0.6667, 0.1265], ["N", 0.8333, 1.0, 0.1265], ["N", 0.6667, 0.1667, 0.1265], ["N", 0.8333, 0.5, 0.1265], ["N", 0.0, 0.8333, 0.1265], ["N", 1.0, 0.3333, 0.1265], ["Ga", 0.1667, 0.6667, 0.1689], ["Ga", 0.3333, 1.0, 0.1689], ["Ga", 0.1667, 0.1667, 0.1689], ["Ga", 0.3333, 0.5, 0.1689], ["Ga", 0.5, 0.8333, 0.1689], ["Ga", 0.5, 0.3333, 0.1689], ["Ga", 0.6667, 0.6667, 0.1689], ["Ga", 0.8333, 1.0, 0.1689], ["Ga", 0.6667, 0.1667, 0.1689], ["Ga", 0.8333, 0.5, 0.1689], ["Ga", 0.0, 0.8333, 0.1689], ["Ga", 1.0, 0.3333, 0.1689], ["N", 0.0, 0.5, 0.1828], ["N", 0.1667, 0.8333, 0.1828], ["N", 0.0, 0.0, 0.1828], ["N", 0.1667, 0.3333, 0.1828], ["N", 0.3333, 0.6667, 0.1828], ["N", 0.3333, 0.1667, 0.1828], ["N", 0.5, 0.5, 0.1828], ["N", 0.6667, 0.8333, 0.1828], ["N", 0.5, 0.0, 0.1828], ["N", 0.6667, 0.3333, 0.1828], ["N", 0.8333, 0.6667, 0.1828], ["N", 0.8333, 0.1667, 0.1828], ["Ga", 0.0, 0.5, 0.2252], ["Ga", 0.1667, 0.8333, 0.2252], ["Ga", 0.0, 0.0, 0.2252], ["Ga", 0.1667, 0.3333, 0.2252], ["Ga", 0.3333, 0.6667, 0.2252], ["Ga", 0.3333, 0.1667, 0.2252], ["Ga", 0.5, 0.5, 0.2252], ["Ga", 0.6667, 0.8333, 0.2252], ["Ga", 0.5, 0.0, 0.2252], ["Ga", 0.6667, 0.3333, 0.2252], ["Ga", 0.8333, 0.6667, 0.2252], ["Ga", 0.8333, 0.1667, 0.2252], ["N", 0.1667, 0.6667, 0.2391], ["N", 0.3333, 1.0, 0.2391], ["N", 0.1667, 0.1667, 0.2391], ["N", 0.3333, 0.5, 0.2391], ["N", 0.5, 0.8333, 0.2391], ["N", 0.5, 0.3333, 0.2391], ["N", 0.6667, 0.6667, 0.2391], ["N", 0.8333, 1.0, 0.2391], ["N", 0.6667, 0.1667, 0.2391], ["N", 0.8333, 0.5, 0.2391], ["N", 0.0, 0.8333, 0.2391], ["N", 1.0, 0.3333, 0.2391], ["H", 0.3333, 1.0, 0.2612], ["H", 0.1667, 0.1667, 0.2612], ["H", 0.3333, 0.5, 0.2612], ["H", 0.5, 0.8333, 0.2612], ["H", 0.6667, 0.6667, 0.2612], ["H", 0.6667, 0.1667, 0.2612], ["H", 0.8333, 0.5, 0.2612], ["H", 0.0, 0.8333, 0.2612], ["H", 1.0, 0.3333, 0.2612], ["O", 0.1524, 0.4865, 0.6997], ["Al", 0.8241, 0.9932, 0.874], ["Al", 0.7931, 0.141, 0.6908], ["O", 0.5507, 0.3528, 0.6954], ["O", 0.6908, 0.3129, 0.9599], ["O", 0.1384, 0.0366, 0.8138], ["O", 0.1686, 0.6824, 0.7467], ["O", 0.9828, 0.5376, 0.7917], ["O", 0.1465, 0.3251, 0.6484], ["O", 0.1986, 0.533, 0.906], ["O", 0.3126, 0.7826, 0.6887], ["O", 0.6527, 0.1249, 0.9235], ["O", 0.2339, 0.2355, 0.8708], ["O", 0.8516, 0.5354, 0.7379], ["O", 0.2586, 0.7194, 0.8545], ["O", 0.6904, 0.2998, 0.8693], ["Al", 0.3321, 0.7046, 0.8923], ["O", 0.9256, 0.3214, 0.9173], ["O", 0.8563, 0.0056, 0.9122], ["Al", 0.5195, 0.0322, 0.7269], ["Al", 0.1502, 0.4921, 0.9425], ["O", 0.3894, 0.1902, 0.6457], ["O", 0.5876, 0.1425, 0.8148], ["Al", 0.6815, 0.7958, 0.8225], ["O", 0.1768, 0.3578, 0.957], ["Al", 0.4964, 0.9741, 0.8293], ["Al", 0.5281, 0.3461, 0.6596], ["O", 0.0926, 0.3616, 0.7831], ["O", 0.7636, 0.6194, 0.8738], ["O", 0.5953, 0.6535, 0.7566], ["O", 0.9598, 0.1665, 0.6942], ["Al", 0.2532, 0.4622, 0.7985], ["O", 0.8804, 0.3022, 0.8232], ["Al", 0.4387, 0.7675, 0.6639], ["O", 0.4345, 0.9326, 0.7575], ["O", 0.396, 0.0467, 0.7004], ["Al", 0.9385, 0.5747, 0.8255], ["Al", 0.9358, 0.3563, 0.7869], ["O", 0.4527, 0.6813, 0.8703], ["O", 0.297, 0.1348, 0.7425], ["Al", 0.4901, 0.472, 0.7614], ["O", 0.4609, 0.6465, 0.6847], ["O", 0.2709, 0.6517, 0.9634], ["O", 0.4896, 0.5331, 0.9589], ["Al", 0.5993, 0.6453, 0.8734], ["O", 0.8428, 0.1037, 0.9599], ["Al", 0.9983, 0.635, 0.759], ["O", 0.9946, 0.4767, 0.6483], ["Al", 0.7592, 0.3507, 0.7335], ["O", 0.8382, 0.7229, 0.6494], ["La", 0.148, 0.2959, 0.7369], ["O", 0.9819, 0.0844, 0.8567], ["Al", 0.9992, 0.8731, 0.802], ["O", 0.4064, 0.1983, 0.9613], ["O", 0.2915, 0.6262, 0.6437], ["O", 0.465, 0.1577, 0.9073], ["O", 0.0359, 0.8768, 0.7018], ["Al", 0.0839, 0.169, 0.6708], ["O", 0.5441, 0.8435, 0.8223], ["Al", 0.1398, 0.033, 0.7214], ["O", 0.6095, 0.7984, 0.6461], ["O", 0.725, 0.8291, 0.8598], ["Al", 0.6112, 0.1338, 0.8866], ["O", 0.3178, 0.6463, 0.7972], ["Al", 0.0942, 0.9137, 0.9413], ["Al", 0.5286, 0.1529, 0.9437], ["O", 0.4637, 0.9813, 0.9617], ["O", 0.814, 0.5094, 0.9154], ["O", 0.6521, 0.6861, 0.912], ["Al", 0.7954, 0.48, 0.8758], ["La", 0.8289, 0.8089, 0.7421], ["O", 0.5842, 0.6086, 0.8289], ["Al", 0.3676, 0.3806, 0.8531], ["O", 0.1775, 0.8388, 0.9611], ["O", 0.2029, 0.9636, 0.8634], ["O", 0.2047, 0.1717, 0.6953], ["O", 0.0057, 0.7924, 0.7694], ["Al", 0.3215, 0.9315, 0.6713], ["O", 0.8024, 0.186, 0.6505], ["Al", 0.7964, 0.6625, 0.9109], ["La", 0.0247, 0.3417, 0.8665], ["Al", 0.626, 0.6687, 0.6674], ["O", 0.7691, 0.1179, 0.8775], ["O", 0.4728, 0.4606, 0.8834], ["O", 0.2023, 0.0355, 0.9167], ["Al", 0.3786, 0.678, 0.8354], ["O", 0.3303, 0.9176, 0.8136], ["La", 0.3356, 0.2941, 0.9204], ["Al", 0.8598, 0.9395, 0.9461], ["O", 0.337, 0.3883, 0.7818], ["Al", 0.7186, 0.2854, 0.8315], ["O", 0.5744, 0.211, 0.738], ["O", 0.9971, 0.4901, 0.9602], ["Al", 0.5521, 0.6933, 0.9398], ["O", 0.9584, 0.5198, 0.8606], ["O", 0.7509, 0.4639, 0.8263], ["O", 0.4453, 0.9268, 0.6466], ["Al", 0.8156, 0.1381, 0.9224], ["O", 0.384, 0.6734, 0.7371], ["O", 0.1599, 0.865, 0.6498], ["Al", 0.2439, 0.6521, 0.7152], ["O", 0.021, 0.0495, 0.7438], ["O", 0.2754, 0.4659, 0.8371], ["O", 0.0161, 0.0143, 0.6489], ["Al", 0.4345, 0.2156, 0.7159], ["Al", 0.5063, 0.6262, 0.7207], ["O", 0.2864, 0.8346, 0.9087], ["O", 0.5433, 0.5065, 0.6462], ["Al", 0.3387, 0.8189, 0.9443], ["Al", 0.2023, 0.8347, 0.8401], ["O", 0.6873, 0.6984, 0.7029], ["Al", 0.3154, 0.9974, 0.8936], ["O", 0.4083, 0.4378, 0.7274], ["O", 0.6946, 0.8201, 0.9624], ["O", 0.5834, 0.4066, 0.7793], ["Al", 0.5959, 0.4634, 0.815], ["O", 0.6883, 0.3637, 0.6448], ["O", 0.4724, 0.0005, 0.867], ["O", 0.6429, 0.0124, 0.7068], ["O", 0.4528, 0.7627, 0.9257], ["O", 0.45, 0.3185, 0.8303], ["Al", 0.8472, 0.4014, 0.9378], ["Al", 0.8239, 0.3536, 0.6617], ["Al", 0.1346, 0.0759, 0.8512], ["La", 0.3876, 0.142, 0.7889], ["O", 0.8016, 0.3077, 0.6979], ["O", 0.8415, 0.2878, 0.7564], ["O", 0.0266, 0.7576, 0.8269], ["O", 0.916, 0.8013, 0.9317], ["Al", 0.0009, 0.8553, 0.6649], ["Al", 0.3414, 0.7549, 0.7658], ["O", 0.0252, 0.001, 0.9638], ["Al", 0.1529, 0.4817, 0.6624], ["O", 0.8277, 0.8462, 0.8008]]}, "definitions": "The barrier for holes is the channel's valence edge less the insulator's, and that for electrons is the insulator's conduction edge less the channel's. By our own rule, the glass's valence edge passes over one filled level for every 20 anions, which in oxides usually puts it 0.2 to 0.7 eV under the highest, and with nitrogen can put it further. Its conduction edge passes over up to as many empty levels that are spread over fewer than ten atoms.", "run_times": ["r²SCAN and HSE06 on the channel's crystal (4 atoms): 11 s on 16 vCPUs (Intel Xeon).", "melt, quench and vibrations of the glass with PET-MAD, 6 runs (120 atoms): 2,777 to 2,895 s each on 4 vCPUs (AMD EPYC).", "r²SCAN relaxation of the glass in the DFT code, 6 runs (120 atoms): 106 to 367 s each on 16 vCPUs (AMD EPYC, Intel Xeon).", "levels of the glass in the DFT code, once with HSE06 and twice with dielectric-dependent PBE0, 6 runs (120 atoms): 172 to 497 s each on 16 vCPUs (AMD EPYC, Intel Xeon).", "melt and quench of the insulator on the channel with PET-MAD, 10 runs (302 atoms): 1,543 to 2,186 s each on 16 vCPUs (AMD EPYC).", "r²SCAN relaxation of the stack in the DFT code, 10 runs (392 atoms): 462 to 1,140 s each on 16 vCPUs (AMD EPYC, Intel Xeon)."]}